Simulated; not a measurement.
{"formula": "Hf2Zn", "space_group": "I4/mmm", "property": "relaxed structure and formation energy", "method": {"name": "r²SCAN", "program": "dft", "known_error": "On alloys and other crystals with few anions or none in our tests, it missed measured formation enthalpies by 0.05 eV per atom and volumes by 1.5% on average."}, "notes": ["A learned potential took the relaxation's first steps, and DFT finished it. No distortion of lower symmetry was looked for, except any that an order of spins or orbitals brings, so the crystal may be unstable against one.", "The values with spin–orbit coupling rest on a further run, with no atom moved. All the others leave it out.", "The hull is built from a list of measured and predicted phases of these elements, in the same method. Most of those were relaxed by a learned potential and then loosely by DFT, which in a few left the potential's cell as it was.", "In our tests the cohesive energies of 22 transition metals missed by 0.4 eV per atom on average, and a compound carries its elements' errors in proportion.", "The states at the Fermi level are averaged over about 0.1 eV.", "The formation energy is relative to hcp Hf and hcp Zn.", "Our list of phases has no other structure of this formula, so none was compared."], "structure": {"cell": {"a": 3.234, "c": 11.2}, "sites": [["Hf", "4e", 0, 0, 0.3416], ["Zn", "2a", 0, 0, 0]], "relaxed_in": "r²SCAN", "before_relaxation": {"source": "a calculated one from the Materials Project", "space_group": "I4/mmm", "cell": {"a": 3.224, "c": 11.203}, "sites": [["Hf", "4e", 0, 0, 0.3414], ["Zn", "2a", 0, 0, 0]]}}, "values": {"formation_energy_eV_per_atom": -0.202, "energy_above_hull_meV_per_atom": 0, "cohesive_energy_eV_per_atom": 4.93, "band_gap_eV": 0.0, "states_at_fermi_level_per_eV_per_atom": 0.67, "unenhanced_sommerfeld_coefficient_mJ_per_K2_per_mol_of_atoms": 1.58, "density_g_per_cm3": 11.98, "volume_Å3_per_atom": 19.52, "magnetic_order": "none", "formation_energy_with_spin_orbit_eV_per_atom": -0.203, "band_gap_with_spin_orbit_eV": 0.0, "states_at_fermi_level_with_spin_orbit_per_eV_per_atom": 0.68, "dimensions_of_bonding": 3, "is_polar": false, "nearest_neighbours_Å": {"Hf–Zn": 2.89}, "neighbours": {"Hf": "4 Zn at 2.89 Å and 9 Hf (4 at 3.07, 4 at 3.23 and 1 at 3.55 Å)", "Zn": "8 Hf at 2.89 Å and 4 Zn at 3.23 Å"}, "lowest_mixture_of_other_formulas": [{"formula": "Hf5Zn3", "space_group": "P4/mmm", "share_of_atoms": 0.889, "formation_energy_eV_per_atom": -0.211, "structure_is_from": "Alexandria"}, {"formula": "Hf", "share_of_atoms": 0.111}], "energy_above_that_mixture_meV_per_atom": -14}, "notes_on_the_results": {"notes": ["The relaxed crystal is itself among the listed phases, one from the Materials Project, and the Materials Project or the COD lists a sample in its space group.", "No lower state came from starting with parallel spins."]}, "run_times": {"relaxation_and_ground_state": ["r²SCAN single point, 4 runs (3 atoms): from 4 s (512 k-points, light settings) to 21 s (512 k-points, spin-polarised, light settings) on 4 vCPUs (Intel Xeon), summing to 44 s.", "r²SCAN relaxation (3 atoms, 800 k-points, 7 steps): 17 s on 4 vCPUs (AMD EPYC).", "r²SCAN relaxation (3 atoms, 3,888 k-points, 5 steps): 15 s on 16 vCPUs (AMD EPYC).", "r²SCAN single point with band energies (3 atoms, 800 k-points, bands at 278 k-points): 9 s on 4 vCPUs (AMD EPYC).", "r²SCAN single point with density of states (3 atoms, 3,087 k-points): 22 s on 4 vCPUs (Intel Xeon 6975P-C).", "r²SCAN+SOC single point with density of states (3 atoms, 3,087 k-points): 1.8 min on 4 vCPUs (AMD EPYC 9R45).", "Together these used 17 vCPU-minutes."]}}